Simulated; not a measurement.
{"formula": "NiO", "space_group": "Fm-3m", "property": "the optical frequencies, with the atoms that move in each", "method": {"name": "lattice dynamics at Γ, starting from the crystal as relaxed in vdW-DF3-opt2", "program": "VASP 6.6.1", "run_in": "vdW-DF3-opt2", "as_run": ["VASP calculated the vibrations at Γ from displacements in vdW-DF3-opt2, for the relaxed crystal, in its magnetic order and averaged over that order's domains."], "in_general": "The harmonic frequencies at the zone centre of the primitive cell are calculated in the ground state's own method and magnetic order, for a metal or an insulator. They leave out the longitudinal shift, anharmonicity and the rest of the zone, so they can't show that a crystal is stable. Against 15 or more crystals' measurements, r²SCAN's and HSE06's highest frequency was typically 2 or 3% off, more if soft. Our DFT code gives the force constants, or VASP the forces on displaced atoms, from which our own scripts take them. The scripts impose the crystal's symmetry and the acoustic sum rule, and find the modes."}, "notes": ["VASP calculated the vibrations at Γ from displacements in vdW-DF3-opt2, for the relaxed crystal, in its magnetic order and averaged over that order's domains."], "values": {"lowest_optical_vibration_at_Γ_in_cm⁻¹": 356, "highest_vibration_at_Γ_without_the_longitudinal_shift_in_cm⁻¹": 356}, "structure": {"cell": {"a": 4.156}, "sites": [["Ni", "4a", 0, 0, 0], ["O", "4b", 0.5, 0.5, 0.5]], "relaxed_in": "vdW-DF3-opt2", "starting_structure": "a measured one from the Crystallography Open Database"}, "notes_on_the_results": {"notes": ["Optical vibrations at Γ in cm⁻¹: 356 (×3). Its kinetic energy is 79% O and 21% Ni. In a polar crystal these are the transverse frequencies.", "Each element's frequency in cm⁻¹, if one of its atoms moved in every primitive cell, all in step, with the other atoms held, as a root mean square over sites and directions: Ni 165 and O 316. That leaves out the forces between an atom and its own copies, the nearest 2.9 Å away, so an atom that moved alone could be far faster. The root mean square of all the frequencies at Γ, with the three acoustic ones as zero, is 252 cm⁻¹."]}, "run_times": {"this_calculation": ["VASP, vdW-DF3-opt2 forces in one displaced cell for Γ phonons, 2 runs (4 atoms, 784 k-points, spin-polarised): 2.1 to 2.2 min each on 16 vCPUs."]}}